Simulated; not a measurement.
{"layers_of": "Sc", "formula": "Sc", "series": "Only the coverage changes.", "face": "ScSi(010)", "about": "Part of a network of reactions for the thermal atomic layer deposition of ScSi on itself. The slab was cut from the crystal at rev-vdW-DF2's lattice (a = 3.975, b = 9.870, c = 3.658 Å), and is 7.6 Å thick, with its lowest 50% of atoms held and Sc and Si outermost. In rev-vdW-DF2 it had the lowest surface energy of 26 endings of 9 low-index faces that aren't polar, each in its smallest cell, at chemical potentials midway between those of the film's equilibria with its two neighbouring solids. In rev-vdW-DF2's tests of this slab with Cl, CO and an adatom, a finer k-mesh than the energies' moved an energy of adsorption by up to 0.01 eV (0.6%), a wider cell (where the site was the same) by 0.007 eV (0.3%), and more held layers by 0.02 eV (1.1%), where the percentages are of those energies' mean size. Its low work function can bring the program's warning of density in the vacuum, but 7.5 Å more vacuum moved the energies of HN(CH₃)₂, CH₃ and Br by at most 0.001 eV (0.1% of their binding).", "method": "Plane-wave PAW DFT in our DFT code. rev-vdW-DF2 made the structures and vibrations, from starts that learned potentials proposed, and r²SCAN+rVV10, optB88-vdW and RPBE are single points on those structures. optB88-vdW is close kin to rev-vdW-DF2, so their agreement shows little. RPBE has no dispersion, so it binds large fragments too weakly, to the slab and to each other. A star marks what is adsorbed. Energies are electronic, with no zero-point energy unless they say so. PET-MAD ran with D3 dispersion. The slab is Sc32Si32, with its lowest 32 atoms held, in a cell of 1.16 nm² by 25 Å, with a dipole correction. Its k-mesh is 2×2 shifted for structures and 3×3 for energies, which are extrapolated from a Gaussian smearing of 0.2 eV. Each energy had a search for lower electronic states. rev-vdW-DF2's also tested for a magnet, and the other methods have spin only where it found one. But r²SCAN+rVV10, which favours magnets, was tried with spin on this layer in any case. Each layer is the lowest that was found with every copy whole and touching the slab, and with no atom of the slab over about 1.8 Å from its site. It has to repeat with the cell, so an order that doesn't fit is missed. Copies may not come within bonding distance, of about 1.25 single bonds, except by metal, Si or B atoms, or as bare P. Nothing here tests a layer against breaking up, or against a compound of the film.", "known_errors": ["Against 9 binding energies of H, O and small molecules on Ru, Rh and Ir, derived from measurements, the mean absolute error was 0.33 eV (29% of the mean size) in rev-vdW-DF2, 0.49 (43%) in r²SCAN+rVV10, 0.33 (29%) in optB88-vdW and 0.29 (25%) in RPBE. In rev-vdW-DF2, all of them were too strong. RPBE's error is mostly that of NH₃ and two alkanes, which it binds too weakly or not at all. In rev-vdW-DF2, 7 differences between them of over 0.2 eV (0.61 on average) were 25% off, and 100% had the right sign. So rev-vdW-DF2 missed our pass mark (0.2 eV and 25%, with differences under 50% off and 85% right in sign). Trends between faces are barely tested. No measured case had a halogen, a precursor or a large ligand, or was on Mo or a compound.", "Against the 7 densest layers seen in vacuum on Ru and Rh, the mean absolute error was 0.10 of a layer (17% of the mean size) in rev-vdW-DF2, 0.14 (23%) in r²SCAN+rVV10, 0.10 (17%) in optB88-vdW and 0.08 (14%) in RPBE. Ours end where one more molecule binds by under 30 kT, partly at assumed temperatures, and Cl's and Br's were 56% and 31% too dense in rev-vdW-DF2, though slow sticking may limit the measured ones. Against 2 measured falls of binding with coverage on Ru, the mean absolute error was 0.18 eV (41% of the mean size) in rev-vdW-DF2, 0.15 (34%) in r²SCAN+rVV10, 0.18 (40%) in optB88-vdW and 0.07 (16%) in RPBE. So rev-vdW-DF2 met our pass mark (20% in the layers, and 0.2 eV and 50% in the falls). No measured case was of a large ligand, or on Mo or a compound.", "For 42 random fragments and faces, a search twice as long from another seed differed by 0.010 eV a copy on average over 216 counts (4% of their mean change with coverage), and 0.24 at worst, where no atom of the slab had moved by over 0.8 Å. Where one had, it was 0.037 eV a copy on average over 69 counts (11% of their mean change with coverage), and 0.23 at worst.", "In 54 random cases with no spin in the narrower cells, VASP's r²SCAN+rVV10 gave the changes in a copy's mean energy with coverage within 0.011 eV of this program's on average (2.4% of their mean size), and 0.05 eV at worst."], "search": "At each count the learned potential PET-MAD began 64 to 80 relaxations, of ordered and random arrangements and of changes to the lowest. Another learned potential also ranked the lowest, with short anneals. DFT relaxed up to 4 of each count, and a lower one may exist.", "reaction": "Sc(solid) → Sc*", "how_to_read": "A further copy's energy is the mean for those added since the row before. Structures have z from the clean slab's highest atom. Only the last listed copy vibrates, with everything else still, and it needn't be a typical one.", "clean_face_in_rev-vdW-DF2": {"sides_Å": [[10.8, 0.0], [-0.9, 10.77]], "repeats_of_its_smallest_cell": 8, "work_function_eV": 2.93, "highest_atoms_Å": "Si 6.81 7.40 -2.08; Si 1.41 7.40 -2.08; Si 4.34 4.71 -2.08; Si 7.26 2.02 -2.08; Si 9.74 4.71 -2.08; Si 1.86 2.02 -2.08; Si 3.89 10.10 -2.08; Si 9.29 10.10 -2.08; Si 5.58 6.06 -0.42; Si 0.17 6.06 -0.42; Si 3.10 3.37 -0.42; Si 6.02 0.67 -0.42; Si 8.50 3.37 -0.42; Si 0.62 0.67 -0.42; Si 2.65 8.75 -0.42; Si 8.05 8.75 -0.42; Sc 8.28 6.06 0.00; Sc 2.87 6.06 0.00; Sc 5.80 3.37 0.00; Sc 8.72 0.67 0.00; Sc 0.40 3.37 0.00; Sc 3.32 0.67 0.00; Sc 5.35 8.75 0.00; Sc -0.05 8.75 0.00"}, "layers": [{"copies": 1, "per_nm²": 0.9, "each_further_copy_eV": {"rev-vdW-DF2": 1.38, "r²SCAN+rVV10": 1.45, "optB88-vdW": 1.35, "RPBE": 1.39, "range": "0.10 eV, 7% of their mean size (0.10 eV without RPBE)", "signs": "agree"}, "in_rev-vdW-DF2": {"copies_by_their_bonds": {"Sc to 4 Sc and 1 Si": 1}, "bonds_to_the_slab_Å": {"Sc–Sc": "3.31 to 3.32", "Sc–Si": "2.57"}, "mean_bader_charge_e": 0.19, "work_function_eV": 3.05, "moment_of_the_cell_μB": 1.04, "largest_move_of_a_slab_atom_Å": 0.1, "the_last_copy's_wavenumbers_cm-1": "72 86 200", "structure_Å": "Sc -0.28 11.44 2.06"}}, {"copies": 4, "per_nm²": 3.4, "each_further_copy_eV": {"rev-vdW-DF2": 0.4, "r²SCAN+rVV10": 0.43, "optB88-vdW": 0.4, "RPBE": 0.42, "range": "0.03 eV, 7% of their mean size (0.03 eV without RPBE)", "signs": "agree"}, "mean_of_all_copies_eV": {"rev-vdW-DF2": 0.64, "r²SCAN+rVV10": 0.69, "optB88-vdW": 0.64, "RPBE": 0.66}, "in_rev-vdW-DF2": {"copies_by_their_bonds": {"Sc to 3 Sc and 1 Si": 4}, "bonds_to_the_slab_Å": {"Sc–Sc": "3.12 to 3.41", "Sc–Si": "2.65"}, "to_the_nearest_other_copy_Å": "3.18 to 3.19", "contacts_of_bonding_length_between_copies": {"Sc–Sc": 4}, "work_function_eV": 3.13, "largest_move_of_a_slab_atom_Å": 0.16, "the_last_copy's_wavenumbers_cm-1": "113 122 192", "structure_Å": "Sc 0.52 1.08 2.12; Sc -1.89 3.30 2.12; Sc 2.68 3.42 2.12; Sc 0.26 5.65 2.12"}}, {"copies": 6, "per_nm²": 5.2, "each_further_copy_eV": {"rev-vdW-DF2": 0.04, "r²SCAN+rVV10": -0.01, "optB88-vdW": 0.06, "RPBE": -0.02, "range": "0.08 eV, of values near zero (0.07 eV without RPBE)", "signs": "too near zero to tell"}, "mean_of_all_copies_eV": {"rev-vdW-DF2": 0.44, "r²SCAN+rVV10": 0.45, "optB88-vdW": 0.45, "RPBE": 0.43}, "in_rev-vdW-DF2": {"copies_by_their_bonds": {"Sc to 4 Sc and 1 Si": 6}, "bonds_to_the_slab_Å": {"Sc–Sc": "3.17 to 3.50", "Sc–Si": "2.62 to 2.64"}, "to_the_nearest_other_copy_Å": "3.45", "contacts_of_bonding_length_between_copies": {"Sc–Sc": 5}, "mean_bader_charge_e": 0.29, "work_function_eV": 2.99, "largest_move_of_a_slab_atom_Å": 0.18, "the_last_copy's_wavenumbers_cm-1": "105 121 197", "structure_Å": "Sc 5.50 5.83 2.12; Sc 0.83 0.77 2.12; Sc 3.28 3.20 2.13; Sc 8.29 3.27 2.12; Sc 3.62 -1.80 2.12; Sc 5.84 0.84 2.13"}}, {"copies": 8, "per_nm²": 6.9, "each_further_copy_eV": {"rev-vdW-DF2": -0.49, "r²SCAN+rVV10": -0.58, "optB88-vdW": -0.43, "RPBE": -0.6, "range": "0.17 eV, 32% of their mean size (0.15 eV without RPBE)", "signs": "agree"}, "mean_of_all_copies_eV": {"rev-vdW-DF2": 0.21, "r²SCAN+rVV10": 0.19, "optB88-vdW": 0.23, "RPBE": 0.17}, "in_rev-vdW-DF2": {"copies_by_their_bonds": {"Sc to 4 Sc and 1 Si": 8}, "bonds_to_the_slab_Å": {"Sc–Sc": "3.33", "Sc–Si": "2.63"}, "to_the_nearest_other_copy_Å": "3.66", "contacts_of_bonding_length_between_copies": {"Sc–Sc": 8}, "mean_bader_charge_e": 0.38, "work_function_eV": 2.96, "largest_move_of_a_slab_atom_Å": 0.2, "the_last_copy's_wavenumbers_cm-1": "93 108 204", "structure_Å": "Sc 0.17 6.06 2.15; Sc 8.05 8.75 2.15; Sc 6.02 0.67 2.15; Sc 3.10 3.36 2.15; Sc 5.57 6.06 2.15; Sc 2.65 8.75 2.15; Sc 0.62 0.67 2.15; Sc 8.50 3.36 2.15"}}, {"copies": 9, "per_nm²": 7.7, "each_further_copy_eV": {"rev-vdW-DF2": 0.89, "r²SCAN+rVV10": 1.06, "optB88-vdW": 0.83, "RPBE": 0.98, "range": "0.23 eV, 24% of their mean size (0.23 eV without RPBE)", "signs": "agree"}, "mean_of_all_copies_eV": {"rev-vdW-DF2": 0.29, "r²SCAN+rVV10": 0.29, "optB88-vdW": 0.29, "RPBE": 0.26}, "in_rev-vdW-DF2": {"copies_by_their_bonds": {"Sc to 4 Sc and 1 Si": 8, "Sc to 1 Sc": 1}, "bonds_to_the_slab_Å": {"Sc–Sc": "3.12 to 3.45", "Sc–Si": "2.63 to 2.67"}, "to_the_nearest_other_copy_Å": "3.09 to 3.59", "contacts_of_bonding_length_between_copies": {"Sc–Sc": 9}, "mean_bader_charge_e": 0.27, "work_function_eV": 3.14, "largest_move_of_a_slab_atom_Å": 0.26, "the_last_copy_is_bonded": "Sc to 1 Sc", "the_last_copy's_wavenumbers_cm-1": "92 123 134", "structure_Å": "Sc 0.15 6.03 2.14; Sc 8.03 8.72 2.14; Sc 6.17 0.52 2.18; Sc 2.93 3.50 2.18; Sc 5.60 6.08 2.14; Sc 2.82 8.61 2.18; Sc 0.47 0.83 2.18; Sc 8.52 3.39 2.14; Sc 3.31 0.67 3.38"}}, {"copies": 10, "per_nm²": 8.6, "each_further_copy_eV": {"rev-vdW-DF2": 0.12, "r²SCAN+rVV10": 0.06, "optB88-vdW": 0.08, "RPBE": 0.13, "range": "0.07 eV, of values near zero (0.06 eV without RPBE)", "signs": "agree"}, "mean_of_all_copies_eV": {"rev-vdW-DF2": 0.27, "r²SCAN+rVV10": 0.27, "optB88-vdW": 0.27, "RPBE": 0.25}, "in_rev-vdW-DF2": {"copies_by_their_bonds": {"Sc to 4 Sc and 1 Si": 8, "Sc to 1 Sc": 2}, "bonds_to_the_slab_Å": {"Sc–Sc": "3.15 to 3.55", "Sc–Si": "2.64 to 2.73"}, "to_the_nearest_other_copy_Å": "3.06 to 3.64", "contacts_of_bonding_length_between_copies": {"Sc–Sc": 19}, "work_function_eV": 3.21, "moment_of_the_cell_μB": 1.23, "largest_move_of_a_slab_atom_Å": 0.29, "the_last_copy_is_bonded": "Sc to 4 Sc and 1 Si", "the_last_copy's_wavenumbers_cm-1": "109 112 202", "structure_Å": "Sc 5.52 6.13 2.17; Sc 0.54 0.72 2.17; Sc 2.83 3.61 2.23; Sc 8.58 3.32 2.17; Sc 2.70 8.67 2.17; Sc 6.29 0.42 2.23; Sc 5.61 3.16 3.43; Sc 3.51 0.88 3.43; Sc 8.10 8.71 2.14; Sc 0.13 6.10 2.14"}}, {"copies": 12, "per_nm²": 10.3, "each_further_copy_eV": {"rev-vdW-DF2": 0.03, "r²SCAN+rVV10": 0.05, "optB88-vdW": 0.01, "RPBE": 0.1, "range": "0.09 eV, of values near zero (0.04 eV without RPBE)", "signs": "too near zero to tell"}, "mean_of_all_copies_eV": {"rev-vdW-DF2": 0.23, "r²SCAN+rVV10": 0.23, "optB88-vdW": 0.23, "RPBE": 0.22}, "in_rev-vdW-DF2": {"copies_by_their_bonds": {"Sc to 4 Sc and 1 Si": 6, "Sc to 1 Sc": 4, "Sc to 3 Sc and 1 Si": 2}, "bonds_to_the_slab_Å": {"Sc–Sc": "3.09 to 3.71", "Sc–Si": "2.66 to 2.75"}, "to_the_nearest_other_copy_Å": "3.05 to 3.35", "contacts_of_bonding_length_between_copies": {"Sc–Sc": 30}, "work_function_eV": 3.37, "largest_move_of_a_slab_atom_Å": 0.29, "the_last_copy_is_bonded": "Sc to 4 Sc and 1 Si", "the_last_copy's_wavenumbers_cm-1": "105 134 191", "structure_Å": "Sc 0.20 6.10 2.16; Sc 2.62 8.70 2.16; Sc 8.67 1.09 3.52; Sc 5.85 2.94 3.52; Sc 0.45 2.94 3.52; Sc 3.12 3.85 2.22; Sc -2.78 8.70 2.16; Sc 5.10 10.95 2.22; Sc 3.26 1.09 3.52; Sc 8.53 3.85 2.22; Sc 0.59 0.19 2.22; Sc 5.60 6.10 2.16"}}, {"copies": 14, "per_nm²": 12.0, "each_further_copy_eV": {"rev-vdW-DF2": 0.25, "r²SCAN+rVV10": 0.2, "optB88-vdW": 0.24, "RPBE": 0.24, "range": "0.05 eV, 22% of their mean size (0.05 eV without RPBE)", "signs": "agree"}, "mean_of_all_copies_eV": {"rev-vdW-DF2": 0.23, "r²SCAN+rVV10": 0.23, "optB88-vdW": 0.23, "RPBE": 0.23}, "in_rev-vdW-DF2": {"copies_by_their_bonds": {"Sc to 4 Sc and 1 Si": 8, "Sc to 1 Sc": 6}, "bonds_to_the_slab_Å": {"Sc–Sc": "3.19 to 3.58", "Sc–Si": "2.69 to 2.73"}, "to_the_nearest_other_copy_Å": "3.02 to 3.37", "contacts_of_bonding_length_between_copies": {"Sc–Sc": 35}, "work_function_eV": 3.33, "largest_move_of_a_slab_atom_Å": 0.3, "the_last_copy_is_bonded": "Sc to 1 Sc", "the_last_copy's_wavenumbers_cm-1": "125 132 138", "structure_Å": "Sc 0.30 0.67 2.21; Sc 0.01 5.87 2.17; Sc 5.60 5.73 2.21; Sc 8.03 9.08 2.21; Sc 0.09 8.62 3.62; Sc 5.37 8.37 3.67; Sc 8.53 3.40 2.21; Sc 5.99 0.64 2.21; Sc 0.78 3.37 3.68; Sc 2.94 0.66 3.68; Sc 3.41 3.36 2.21; Sc 2.81 8.93 2.17; Sc 8.25 6.44 3.67; Sc 2.73 6.19 3.62"}}], "denser_layers": "With 16 copies DFT's relaxations left no such layer: a copy rose out of contact with the slab (1 start). So the last row is where the search ended, and a real layer may saturate before or after it.", "unevenness": "In rev-vdW-DF2 these counts lie above patches of a thinner and a denser layer: 4 (1.73 eV a cell), 6 (1.39 eV a cell), 9 (0.62 eV a cell), 10 (0.48 eV a cell). Either the copies gather into islands, or the cell or the search missed a lower arrangement.", "lower_structures": ["In rev-vdW-DF2, with 14 in the cell, a start in which a copy rose out of contact with the slab ended 0.10 eV a cell lower, so that layer is at best metastable."], "whether_the_methods_agree_on_further_copies": {"margin_eV": 0.05, "on_each_member's_sign": {"agree": 6, "disagree": 0, "too_close_to_tell": 2}, "on_each_pair's_order": {"agree": 25, "disagree": 1, "too_close_to_tell": 2}}, "doubts": ["Some of these results are doubtful; see the notes after them."], "notes_on_the_results": {"doubts": ["The layer of 4 has a moment in r²SCAN+rVV10 that differs from rev-vdW-DF2's by over 2 μB, so that energy may include the slab's own magnetism.", "The layer of 6 has a moment in r²SCAN+rVV10 that differs from rev-vdW-DF2's by over 2 μB, so that energy may include the slab's own magnetism.", "The layer of 6 had the program's warning on its electronic state: unconfirmed state.", "The layer of 8 has a moment in r²SCAN+rVV10 that differs from rev-vdW-DF2's by over 2 μB, so that energy may include the slab's own magnetism.", "The layer of 9 has a moment in r²SCAN+rVV10 that differs from rev-vdW-DF2's by over 2 μB, so that energy may include the slab's own magnetism.", "The layer of 9 had the program's warning on its electronic state: lower energy magnetic state.", "The layer of 12 had the program's warning on its electronic state: changed order, unconfirmed state.", "The layer of 14 had the program's warning on its electronic state: changed order."]}, "run_times": ["a search for a fragment's layers with the learned potential PET-MAD (84 atoms): 1,354 s on 16 vCPUs (Intel Xeon).", "anneals by molecular dynamics, and relaxations with a learned potential, and not DFT, 9 runs (65 to 80 atoms): 22 to 88 s each on one shared H100.", "relaxations with a learned potential, and not DFT, 9 runs (65 to 80 atoms): 1 s each on one shared H100.", "rev-vdW-DF2 relaxation of a slab in our DFT code, 26 runs (64 to 80 atoms): 66 to 698 s each on 16 vCPUs (AMD EPYC, Intel Xeon).", "rev-vdW-DF2 single point on a slab in our DFT code, with a search for lower electronic states, 10 runs (64 to 78 atoms): 26 to 1,281 s each on 16 vCPUs (AMD EPYC, Intel Xeon).", "r²SCAN+rVV10 single point on a slab in our DFT code, with a search for lower electronic states, 15 runs (64 to 78 atoms): 99 to 6,884 s each on 16 vCPUs (AMD EPYC, Intel Xeon).", "optB88-vdW single point on a slab in our DFT code, with a search for lower electronic states, 9 runs (64 to 78 atoms): 34 to 360 s each on 16 vCPUs (AMD EPYC, Intel Xeon).", "RPBE single point on a slab in our DFT code, with a search for lower electronic states, 9 runs (64 to 78 atoms): 40 to 909 s each on 16 vCPUs (AMD EPYC, Intel Xeon).", "rev-vdW-DF2 force constants of an adsorbate by finite differences in our DFT code, 8 runs (65 to 78 atoms): 65 to 271 s each on 16 vCPUs (AMD EPYC, Intel Xeon)."]}